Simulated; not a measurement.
{"formula": "SrYAlS4", "space_group": "P2_1/m", "property": "effective masses", "method": {"name": "r²SCAN without spin–orbit coupling or phonons, as the bare bands' conductivity masses, averaged over each edge's carriers at 300 K", "program": "The DFT code and BoltzTraP2 26.3.1", "known_error": "In our tests against HSE06 with spin–orbit coupling, r²SCAN's mean masses were 8% off for the electrons of 12 semiconductors and 13% off for the holes of nine, which were mostly too light."}, "notes": ["A carrier's mass is the harmonic mean over directions.", "The distance to the next band is the least at one k-point, among the states within 0.1 eV of the edge.", "Coordinates of k are in the reciprocal axes of the conventional cell.", "The remaining notes are on the crystal's structure and ground state.", "The gap in r²SCAN is typically 20 to 30% too narrow, by our tests."], "values": {"electron_mass_mₑ": 0.58, "electron_masses_by_direction_mₑ": {"at 10° from [10−1]": 0.45, "along b": 0.64, "at 22° from the normal to the bc plane": 0.71}, "electron_density_of_states_mass_mₑ": 0.58, "effective_density_of_conduction_states_at_300_K_per_cm3": 1.1e+19, "conduction_bottom_at": "zone-boundary point k = (0.5, 0, 0)", "distance_to_the_next_conduction_band_eV": 1.05, "hole_mass_mₑ": 0.91, "hole_masses_by_direction_mₑ": {"along b": 0.35, "at 20° from the normal to the ab plane": 3.6, "at 20° from a": 5.5}, "hole_density_of_states_mass_mₑ": 1.6, "effective_density_of_valence_states_at_300_K_per_cm3": 5.2e+19, "valence_top_at": "Γ", "distance_to_the_next_valence_band_eV": 0.37}, "structure": {"cell": {"a": 6.511, "b": 6.645, "c": 8.015, "beta": 107.18}, "sites": [["Sr", "2e", 0.2481, 0.25, 0.4388], ["Y", "2e", 0.28, 0.25, 0.947], ["Al", "2e", 0.7407, 0.25, 0.8196], ["S", "2e", 0.9403, 0.25, 0.6399], ["S", "2e", 0.9482, 0.25, 0.0919], ["S", "4f", 0.4983, 0.0024, 0.2292]], "relaxed_in": "r²SCAN", "starting_structure": "a calculated one from the Alexandria database"}, "ground_state": {"method": "r²SCAN", "program": "dft", "energy_above_hull_meV_per_atom": 67, "magnetic_order": "none"}, "run_times": {"this_property": ["r²SCAN single point with band energies, 6 runs (14 atoms, 30 k-points): from 8 s (bands at 53 k-points) to 36 s (bands at 202 k-points) on 16 vCPUs (AMD EPYC), summing to 2.2 min.", "BoltzTraP2, band interpolation and Boltzmann transport (14 atoms, 3 bands, 731 irreducible k-points): 27 s on 4 vCPUs (AMD EPYC).", "Together these used 37 vCPU-minutes."]}}